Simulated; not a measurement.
{"formula": "K4CdO3", "space_group": "Cc", "property": "band gap", "method": {"name": "HSE06, without phonons or spin–orbit coupling, but for the values that name the coupling", "program": "dft", "known_error": "In our tests on 31 oxides and halides of Zn, Cd, Ga, In, Ge, Sn or Sb, HSE06's gap was nearly always narrower than the measured one, by 0.55 eV on average."}, "values": {"band_gap_eV": 2.41, "gap_type": "direct", "valence_top_at": "Γ", "conduction_bottom_at": "Γ", "least_direct_gap_eV": 2.41, "band_gap_with_spin_orbit_eV": 2.41}, "structure": {"cell": {"a": 12.37, "b": 6.665, "c": 9.308, "beta": 113.63}, "sites": [["K", "4a", 0, 0.1595, 0], ["K", "4a", 0.0969, 0.331, 0.6824], ["K", "4a", 0.1944, 0.2176, 0.3987], ["K", "4a", 0.2717, 0.3419, 0.0823], ["Cd", "4a", 0.3694, 0.1421, 0.8002], ["O", "4a", 0.0369, 0.4933, 0.3962], ["O", "4a", 0.2056, 0.0021, 0.157], ["O", "4a", 0.3243, 0.4423, 0.839]], "relaxed_in": "r²SCAN", "starting_structure": "a calculated one from the Alexandria database"}, "ground_state": {"method": "r²SCAN", "program": "dft", "energy_above_hull_meV_per_atom": 39, "band_gap_eV": 1.51, "magnetic_order": "none"}, "notes_on_the_results": {"notes": ["Spin–orbit coupling doesn't change the gap in r²SCAN on this structure, and so is taken not to change HSE06's."]}, "run_times": {"this_property": ["HSE06 single point with band energies (16 atoms, 30 k-points, bands at 4 k-points): 32 s on 16 vCPUs (AMD EPYC).", "r²SCAN+SOC single point with band energies (16 atoms, 30 k-points, with a search for the band edges over many further k-points): 2.4 min on 16 vCPUs (Intel Xeon).", "Together these used 46 vCPU-minutes.", "Of these, the runs added for a study of the band edges with spin–orbit coupling (methods run: r²SCAN+SOC) used 38 vCPU-minutes.", "A calculation may also rest on runs that weren't added for it."]}}